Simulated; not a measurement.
{"formula": "DyCo(CN)6", "space_group": "P6_3/mmc", "property": "lattice thermal conductivity", "of": {"temperature_K": 600}, "method": {"name": "the phonons' Boltzmann equation with three-phonon, four-phonon and isotope scattering, and wave-like tunnelling between branches, on forces from r²SCAN", "program": "Our DFT code, phono3py 4.13 and FourPhonon 1.3, with our own scripts for the force constants", "known_error": "In our tests near 300 K, some in PBEsol, crystals that were too anharmonic for this method or had imaginary modes came out at 0.3 to 4 times the measured value."}, "notes": ["Wavevectors q are in the reciprocal axes of the conventional cell.", "Our tests of these vibrations against measurement had no crystal with a partly filled 4f shell in the core.", "The remaining notes are on the crystal's structure and ground state.", "Dy is calculated as trivalent, with its 4f electrons held in the core, so their moment and levels are left out. Its PAW file is pslibrary's, regenerated with an added f projector that was set by agreement with VASP.", "The gap in r²SCAN is usually too narrow, but the 4f levels that are left out, above all Pr's and Tb's, can really lie inside a wide gap, and make the real one narrower still.", "r²SCAN puts the magnetic metals Cr, Fe and Co too low in energy beside many of their compounds, so this crystal's energy above the hull may be too high."], "caution": "Some of these results are doubtful; see the notes after them.", "values": {"conductivity_W_per_m_K": null}, "structure": {"cell": {"a": 7.413, "c": 12.983}, "sites": [["Dy", "2c", "1/3", "2/3", 0.25], ["Co", "2a", 0, 0, 0], ["C", "12k", 0.1183, 0.2366, 0.0834], ["N", "12k", 0.191, 0.382, 0.1362]], "relaxed_in": "r²SCAN", "starting_structure": "a measured one from the Crystallography Open Database"}, "ground_state": {"method": "r²SCAN", "program": "our DFT code", "energy_above_hull_meV_per_atom": 237, "magnetic_order_without_4f_moments": "none"}, "notes_on_the_results": {"notes": ["The conductivity isn't settled, since the calculation gives its phonons a mean width of 41.3% of their frequencies, counting none as over 100%, which is too wide for the method, whose limit is 8%. That width may be the method's error, since the crystal has stiff bonds, with phonons up to 2261 cm⁻¹, and where such bonds swing, as in a molecular ion, this method can overstate four-phonon scattering. Without four-phonon scattering, whose calculated rates are unsure once they are so high, the mean width would be 4.9%. The fitted force constants give no imaginary phonon.", "The solution itself came to 0.89 W/(m K), as a mean over directions. That and the figures below may be far off, and count as no values. In our tests, crystals that were too anharmonic mostly came out at 0.4 to 0.9 times their measured conductivities, but CuI at 4 times. The force constants were fitted to the forces in 46 randomly displaced supercells, with Born charges found by perturbation theory in our DFT code with r²SCAN.", "By direction, the solution came to 0.78 W/(m K) in the plane of a and b, and 1.12 along c.", "The heat capacity is 1.55 MJ/(m³ K). In displacements as large as classical thermal motion's, the cubic forces are 20% of the harmonic ones. The strongest bonds set that figure, which says little of a loosely held atom. Over all the modes, most of which carry little heat, the phonons' widths are on average 41.3% of their frequencies, and would be 4.9% without four-phonon scattering. Four-phonon collisions make 65% of the scattering of those that carry the heat.", "Half of the heat is carried by phonons below 41 cm⁻¹, and nine tenths below 100, in a spectrum that reaches 2261 and whose widest gap runs from 600 to 2208. Half is carried by free paths of over 2.9 nm, in modes that hold 0.66% of the heat capacity. Half is carried by phonons that are faster than 3.5 km/s, and half by those that live longer than 0.88 ps. These medians follow whichever modes still carry the heat, so more scattering can raise them.", "By frequency, in steps of 20 cm⁻¹ from zero, the shares of the heat are 14, 31, 25, 14, 6, 2, 2 and 1%, with 4% above 160. By branch, counted from the lowest at each wavevector, the first 6 carry 30, 26, 8, 11, 5 and 4%, and the other 78 together 17%.", "These are the 8 modes with the largest shares of the heat on this mesh of 245 wavevectors, each with its number of equivalent wavevectors, its frequency, speed and lifetime, and their joint share: branch 1 at q = (1/7, 0, 1/5), ×12, 20 cm⁻¹, 3.5 km/s, 6.1 ps, 12.9%; branch 2 at q = (1/7, 0, 1/5), ×12, 28 cm⁻¹, 4.0 km/s, 3.4 ps, 9.3%; branch 1 at q = (1/7, 0, 2/5), ×12, 30 cm⁻¹, 4.2 km/s, 1.8 ps, 4.3%; branch 4 at q = (1/7, 0, 0), ×6, 41 cm⁻¹, 5.2 km/s, 1.4 ps, 4.0%; branch 2 at q = (1/7, 0, 0), ×6, 33 cm⁻¹, 4.1 km/s, 1.9 ps, 3.4%; branch 3 at q = (0, 0, 1/5), ×2, 33 cm⁻¹, 6.2 km/s, 3.1 ps, 2.9%; branch 4 at q = (1/7, 0, 2/5), ×12, 53 cm⁻¹, 5.0 km/s, 0.88 ps, 2.6%; branch 5 at q = (1/7, 0, 1/5), ×12, 60 cm⁻¹, 5.2 km/s, 0.56 ps, 2.5%. The modes nearest Γ also stand for the longer waves that the mesh misses, so their shares, and those of the lowest frequencies, depend on the mesh. The four-phonon rates are sampled at random, so the lifetime and share of a mode that is scattered mostly that way can be far off.", "It would be 95% higher without four-phonon scattering, the same with one isotope of each element, and the same by relaxation times, which treat every collision as resisting the flow. Tunnelling between modes gives 66% of it, or 0.58 W/(m K), which is left out of the shares of the heat above. Our own correction for the longest sound waves, which phono3py's mesh samples poorly, gives 5% of the conductivity. In grains of 100 nm, whose walls scatter every phonon, it is 0.87 W/(m K), or 98% as much. That includes 0.58 W/(m K) of tunnelling, which was calculated again with the walls' scattering added to the modes' widths. Of the heat in those grains, tunnelling aside, half is carried below 44 cm⁻¹ and nine tenths below 103, and the lowest three branches carry 61%. With tunnelling, the conductivity within such a grain is 0.76 W/(m K) along a, 0.76 along b and 1.08 along c. Tunnelling isn't calculated again for the mean values without four-phonon scattering and with one isotope of each element, but is held at 0.58 W/(m K).", "By the fitted force constants, the lowest optical mode at Γ is 33 cm⁻¹, moving the atoms mostly perpendicular to c, with 73% of its kinetic energy on N and 27% on C; and the lowest mode of the waves that double the cell, at M, is 34 cm⁻¹, moving the atoms mostly perpendicular to c, with 42% of its kinetic energy on Dy, 23% on N, 19% on C and 16% on Co. Under 40 cm⁻¹ the fit can be off by tens of cm⁻¹, and can hide a weak instability. A mode can be low because its atoms are heavy, so these shares needn't show which atom is held most loosely.", "At 600 K its phonons are strongly damped. Heat then also shifts their frequencies, which is left out, and can change the value by a third or more. The widths and the four-phonon share may be too high, and the conductivity too low, since the crystal has stiff bonds, with phonons up to 2261 cm⁻¹, and where such bonds swing, as in a molecular ion, this method can overstate four-phonon scattering. The 4f levels of Dy, which scatter phonons and hold heat in a real crystal, are left out.", "A separate calculation of its harmonic spectrum, by frozen waves, found no imaginary mode at its own wavevectors."]}, "run_times": {"this_property": ["Drawing of randomly displaced supercells: 2 s on 4 vCPUs (AMD EPYC).", "Our DFT code, r²SCAN single point, 48 runs: from 7 s (84 atoms, 2 k-points) to 41 s (140 atoms, 4 k-points) on 16 vCPUs (AMD EPYC), summing to 14 min.", "Our DFT code, r²SCAN single point, 2 runs (84 atoms, 1 k-point): 26 to 27 s each on 4 vCPUs (AMD EPYC).", "Our DFT code, r²SCAN DFPT permittivity and Born charges with their ground state (28 atoms, 18 k-points): 81 s on 16 vCPUs (AMD EPYC).", "phono3py and FourPhonon, phonon Boltzmann transport with three-phonon scattering and randomly sampled four-phonon processes, after a fit of force constants to given forces (28 atoms, 245 three-phonon q-points): 6.0 min on 16 vCPUs (AMD EPYC).", "Together these used 5.8 vCPU-hours."]}}